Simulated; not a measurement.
{"material": "amorphous Y₀.₉Si₀.₁O₁.₅₅ on GaSb", "family": "amorphous insulators on silicon, germanium and other cubic channels", "design": {"channel": "GaSb", "host": "Y", "guest": "Si", "share": 0.1, "nitrogen": 0}, "what": "one periodic stack of amorphous Y₀.₉Si₀.₁O₁.₅₅ and GaSb(001), with two interfaces", "formula": "Ga48Y54O105Sb40Si6", "method": "A stack is periodic, with two abrupt interfaces on GaSb(001), and has no native oxide, interlayer, hydrogen or fixed charge. Both of the channel's faces end in Ga. The insulator has just enough extra anions to take the electrons of the faces' cut bonds. The insulator was melted and quenched between the faces by the learned potential PET-MAD, with every mass set to 25 u, under restraints that keep the channel whole, its back bonds free of anions, the anions apart and the film unpolarised. Then r²SCAN relaxed it for up to about eight steps at one k-point, with the channel's inner planes held, and lined up the two sides by the potentials at their atoms. The insulator's edges are medians over 6 cells of the glass alone, which PET-MAD quenched and r²SCAN relaxed. They are from PBE0 with 1/ε∞ of exact exchange, in one snapshot of PET-MAD's zero-point and 300 K vibrations. The channel's edges are HSE06's at r²SCAN's lattice, with the valence edge raised as spin–orbit coupling raises r²SCAN's. The code is our DFT code, but for the channel's lattice and spin–orbit shift and the glass's ε∞, which are VASP's.", "check_against_measurements": {"summary": "This method failed its check, against internal photoemission from one group on 12 channels and photoemission from seven groups on silicon. Between channels, a change in the insulator's conduction edge over the channel's valence edge was 0.68 eV off (root mean square), where 0.5 was allowed and predicting no change gives 0.70. A change of insulator was 0.69 eV off for electrons, against 0.64, and 0.87 for holes, against 0.92. Without silica, both were about twice as far off as predicting no change. Against internal photoemission, the conduction edges of insulators other than silica lay 0.5 eV too low on silicon, on average, and 0.5 eV too high on germanium. Barriers for holes were 0.7 eV too high on average, and Al₂O₃'s and HfO₂'s on silicon 0.9 to 2.3 eV too high. Nine of the alloy channels weren't compared, SiGe among them. The channel's gap, which the barrier for electrons subtracts, is unchecked, as are the density, the permittivity and the bonds.", "properties": {}}, "caveats": ["The potential feels no long-range field, and it sets where the ions near the interface end up, and so the interface's dipole. Melting eight pairs again in r²SCAN moved their mean barriers by up to 0.7 eV, and the standard errors leave that out.", "A stack has a gap if r²SCAN gives it over 0.3 eV at its one k-point. The others are averaged in, and the mean is unsound if they are the majority.", "By our own rule, a cell is partly crystallised if its cations' strongest Bragg peak is over half a perfect crystal's. Glassy ones have 0.15 to 0.4 of it, and some lie between.", "The hybrid's gaps of these glasses can miss those of real films by about 2 eV either way. Silica's is 9.9 eV against a measured 8.9 (Afanas'ev and Stesmans, 2000)."], "this_stack": {"electron_barrier_ev": 2.247, "hole_barrier_ev": 3.261, "r2scan_gap_at_one_k_point_ev": 1.097}, "mean_of_all_stacks": {"electron_barrier_ev": 2.394, "hole_barrier_ev": 3.114, "percent_with_a_gap": 100.0}, "partly_crystallised": false, "strongest_bragg_peak_of_the_cations": 0.265, "mean_atom_of_the_channel_faces": {"bonds_to_insulator_anions": 2.0, "bonds_to_insulator_cations": 0.0, "bonds_along_the_face": 0.0, "share_with_under_four_bonds": 0.0}, "largest_force_left_ev_angstrom": 0.124, "quench_ps": 13.8, "structure_from_learned_potential": {"lattice_angstrom": [[12.272, 0.0, 0.0], [0.0, 12.272, 0.0], [0.0, 0.0, 33.658]], "sites_fractional": [["Ga", 0.9768, 0.9799, 0.4647], ["Ga", 0.243, 0.3017, 0.4599], ["Ga", 0.9618, 0.4683, 0.4529], ["Ga", 0.2729, 0.7865, 0.4642], ["Ga", 0.475, 0.9903, 0.4602], ["Ga", 0.7577, 0.275, 0.4556], ["Ga", 0.4574, 0.4709, 0.4544], ["Ga", 0.784, 0.7789, 0.4675], ["Sb", 0.1158, 0.3834, 0.4056], ["Sb", 0.3618, 0.1361, 0.417], ["Sb", 0.1237, 0.8799, 0.4163], ["Sb", 0.3648, 0.6322, 0.4142], ["Sb", 0.618, 0.3811, 0.4099], ["Sb", 0.8715, 0.1222, 0.415], ["Sb", 0.628, 0.8769, 0.4182], ["Sb", 0.8681, 0.6318, 0.4144], ["Ga", 0.9963, 0.2426, 0.3655], ["Ga", 0.2494, 0.0048, 0.3678], ["Ga", 0.0023, 0.7499, 0.3676], ["Ga", 0.2504, 0.5063, 0.3642], ["Ga", 0.4966, 0.2458, 0.3669], ["Ga", 0.7478, 0.9991, 0.3674], ["Ga", 0.5025, 0.75, 0.3684], ["Ga", 0.7467, 0.5043, 0.3656], ["Sb", 0.125, 0.125, 0.319], ["Sb", 0.375, 0.375, 0.319], ["Sb", 0.125, 0.625, 0.319], ["Sb", 0.375, 0.875, 0.319], ["Sb", 0.625, 0.125, 0.319], ["Sb", 0.875, 0.375, 0.319], ["Sb", 0.625, 0.625, 0.319], ["Sb", 0.875, 0.875, 0.319], ["Ga", 0.0, 0.0, 0.2735], ["Ga", 0.25, 0.25, 0.2735], ["Ga", 0.0, 0.5, 0.2735], ["Ga", 0.25, 0.75, 0.2735], ["Ga", 0.5, 0.0, 0.2735], ["Ga", 0.75, 0.25, 0.2735], ["Ga", 0.5, 0.5, 0.2735], ["Ga", 0.75, 0.75, 0.2735], ["Sb", 0.125, 0.375, 0.2279], ["Sb", 0.375, 0.125, 0.2279], ["Sb", 0.125, 0.875, 0.2279], ["Sb", 0.375, 0.625, 0.2279], ["Sb", 0.625, 0.375, 0.2279], ["Sb", 0.875, 0.125, 0.2279], ["Sb", 0.625, 0.875, 0.2279], ["Sb", 0.875, 0.625, 0.2279], ["Ga", 0.0, 0.25, 0.1823], ["Ga", 0.25, 0.0, 0.1823], ["Ga", 0.0, 0.75, 0.1823], ["Ga", 0.25, 0.5, 0.1823], ["Ga", 0.5, 0.25, 0.1823], ["Ga", 0.75, 0.0, 0.1823], ["Ga", 0.5, 0.75, 0.1823], ["Ga", 0.75, 0.5, 0.1823], ["Sb", 0.125, 0.125, 0.1367], ["Sb", 0.375, 0.375, 0.1367], ["Sb", 0.125, 0.625, 0.1367], ["Sb", 0.375, 0.875, 0.1367], ["Sb", 0.625, 0.125, 0.1367], ["Sb", 0.875, 0.375, 0.1367], ["Sb", 0.625, 0.625, 0.1367], ["Sb", 0.875, 0.875, 0.1367], ["Ga", 0.9996, 0.0008, 0.0891], ["Ga", 0.2521, 0.246, 0.086], ["Ga", 0.014, 0.4865, 0.0907], ["Ga", 0.2516, 0.7482, 0.0924], ["Ga", 0.4951, 0.0021, 0.0905], ["Ga", 0.7591, 0.2406, 0.0927], ["Ga", 0.5025, 0.4959, 0.0926], ["Ga", 0.752, 0.7482, 0.0918], ["Sb", 0.132, 0.3721, 0.0363], ["Sb", 0.3719, 0.1085, 0.0363], ["Sb", 0.1265, 0.8659, 0.0445], ["Sb", 0.3772, 0.6213, 0.0496], ["Sb", 0.6309, 0.3637, 0.0501], ["Sb", 0.875, 0.124, 0.0411], ["Sb", 0.6263, 0.879, 0.048], ["Sb", 0.8802, 0.6131, 0.0505], ["Ga", 0.9759, 0.2649, 0.9917], ["Ga", 0.2739, 0.9282, 0.9917], ["Ga", 0.026, 0.7077, 0.0046], ["Ga", 0.2481, 0.5296, 0.9952], ["Ga", 0.5392, 0.2196, 0.0026], ["Ga", 0.7182, 0.021, 0.9989], ["Ga", 0.4989, 0.753, 0.0063], ["Ga", 0.7837, 0.4603, 0.0078], ["O", 0.4655, 0.8376, 0.7447], ["O", 0.131, 0.6179, 0.9796], ["O", 0.85, 0.3309, 0.5779], ["Y", 0.3958, 0.7119, 0.7065], ["O", 0.042, 0.6858, 0.569], ["Y", 0.002, 0.5943, 0.7244], ["Si", 0.5924, 0.0972, 0.6789], ["Y", 0.0984, 0.8163, 0.8204], ["O", 0.9017, 0.448, 0.6487], ["O", 0.1344, 0.9407, 0.7719], ["Y", 0.0039, 0.5808, 0.6232], ["O", 0.8816, 0.1058, 0.605], ["O", 0.2123, 0.7429, 0.5119], ["Si", 0.607, 0.1426, 0.523], ["O", 0.8789, 0.8804, 0.4929], ["Y", 0.352, 0.9503, 0.6631], ["O", 0.3839, 0.8282, 0.9807], ["O", 0.6462, 0.2162, 0.4861], ["Y", 0.9743, 0.2855, 0.6288], ["Y", 0.4015, 0.1934, 0.8348], ["Y", 0.6316, 0.2458, 0.7741], ["O", 0.5287, 0.978, 0.6778], ["O", 0.0243, 0.1929, 0.9475], ["O", 0.743, 0.6191, 0.8071], ["O", 0.2552, 0.8286, 0.7023], ["Y", 0.4164, 0.163, 0.6032], ["O", 0.2154, 0.936, 0.9416], ["Si", 0.0177, 0.4623, 0.8414], ["Y", 0.6091, 0.2045, 0.9081], ["Si", 0.842, 0.9523, 0.7906], ["O", 0.4751, 0.3184, 0.7982], ["Y", 0.7651, 0.6688, 0.6861], ["Y", 0.0985, 0.0848, 0.8108], ["O", 0.3173, 0.0454, 0.7198], ["O", 0.5917, 0.1488, 0.8352], ["Y", 0.8744, 0.0117, 0.55], ["O", 0.3603, 0.5239, 0.8201], ["O", 0.5768, 0.3728, 0.7225], ["Y", 0.9887, 0.3497, 0.5324], ["O", 0.0808, 0.24, 0.5768], ["O", 0.8017, 0.956, 0.7452], ["O", 0.67, 0.72, 0.7415], ["Y", 0.3776, 0.7127, 0.9283], ["O", 0.0353, 0.5013, 0.4992], ["O", 0.9164, 0.0656, 0.7958], ["O", 0.1497, 0.4732, 0.8356], ["O", 0.6248, 0.1079, 0.7258], ["Y", 0.7505, 0.4746, 0.6063], ["Y", 0.5287, 0.4037, 0.6574], ["O", 0.4682, 0.5837, 0.8875], ["O", 0.6734, 0.5305, 0.6639], ["O", 0.3894, 0.8756, 0.4814], ["O", 0.2194, 0.2165, 0.8223], ["O", 0.2935, 0.3322, 0.7323], ["Y", 0.0507, 0.631, 0.9166], ["Y", 0.5354, 0.4944, 0.9461], ["O", 0.9116, 0.8479, 0.8058], ["O", 0.0828, 0.7123, 0.7631], ["O", 0.8338, 0.6002, 0.9014], ["Y", 0.5732, 0.9659, 0.8458], ["Y", 0.1553, 0.581, 0.5355], ["O", 0.0862, 0.1862, 0.7471], ["O", 0.3962, 0.0084, 0.8218], ["Y", 0.5963, 0.875, 0.6211], ["O", 0.3244, 0.5746, 0.7388], ["O", 0.5188, 0.0456, 0.5109], ["O", 0.7564, 0.9125, 0.9622], ["O", 0.1356, 0.2735, 0.4966], ["O", 0.218, 0.3658, 0.9208], ["Y", 0.5966, 0.6346, 0.5354], ["Y", 0.7773, 0.3765, 0.6951], ["O", 0.7527, 0.8129, 0.8955], ["Y", 0.3146, 0.9787, 0.8859], ["O", 0.8758, 0.3741, 0.9758], ["O", 0.8297, 0.6384, 0.6082], ["O", 0.5112, 0.5195, 0.5019], ["O", 0.407, 0.3474, 0.6137], ["Y", 0.2338, 0.4712, 0.6917], ["O", 0.5952, 0.781, 0.8144], ["O", 0.686, 0.3322, 0.6382], ["Y", 0.861, 0.955, 0.6438], ["O", 0.4149, 0.3343, 0.8791], ["O", 0.1493, 0.9584, 0.8573], ["Y", 0.0903, 0.2738, 0.8941], ["Y", 0.4452, 0.3926, 0.5473], ["O", 0.5529, 0.6824, 0.9612], ["Y", 0.0762, 0.852, 0.7167], ["O", 0.8005, 0.2856, 0.7537], ["Y", 0.805, 0.4209, 0.9143], ["O", 0.4623, 0.9845, 0.6], ["O", 0.0176, 0.0477, 0.5118], ["O", 0.6283, 0.4049, 0.9011], ["O", 0.715, 0.0925, 0.5445], ["Si", 0.7698, 0.9339, 0.9147], ["O", 0.9406, 0.7306, 0.6881], ["O", 0.3598, 0.3775, 0.4815], ["O", 0.5226, 0.1924, 0.658], ["O", 0.3548, 0.5298, 0.9556], ["O", 0.2288, 0.6473, 0.8985], ["Y", 0.8229, 0.4464, 0.7895], ["O", 0.1575, 0.3266, 0.657], ["O", 0.2789, 0.7613, 0.8069], ["O", 0.9966, 0.4461, 0.8895], ["Y", 0.7259, 0.1933, 0.6017], ["Y", 0.17, 0.1379, 0.5363], ["O", 0.9735, 0.8959, 0.5877], ["O", 0.4404, 0.1113, 0.8975], ["O", 0.6368, 0.1302, 0.9745], ["O", 0.5784, 0.5084, 0.5803], ["Y", 0.8651, 0.7562, 0.5636], ["O", 0.7137, 0.8378, 0.671], ["O", 0.2838, 0.1058, 0.642], ["O", 0.0158, 0.7367, 0.869], ["O", 0.2422, 0.9804, 0.549], ["Y", 0.3933, 0.6535, 0.6076], ["O", 0.5399, 0.5894, 0.7879], ["Y", 0.2152, 0.5972, 0.7877], ["O", 0.6809, 0.0221, 0.8973], ["Y", 0.8328, 0.1145, 0.8587], ["O", 0.5106, 0.7563, 0.5691], ["Y", 0.0669, 0.0256, 0.915], ["O", 0.0759, 0.46, 0.5807], ["O", 0.5, 0.3015, 0.9582], ["O", 0.6986, 0.0663, 0.6502], ["O", 0.5569, 0.2223, 0.5587], ["O", 0.4607, 0.7759, 0.6516], ["O", 0.114, 0.5839, 0.6722], ["O", 0.8376, 0.5236, 0.73], ["O", 0.9844, 0.3519, 0.8172], ["O", 0.1218, 0.4804, 0.748], ["Y", 0.3228, 0.926, 0.7667], ["Y", 0.23, 0.1845, 0.6979], ["Y", 0.4336, 0.7006, 0.8326], ["O", 0.7588, 0.8847, 0.588], ["Y", 0.6329, 0.8981, 0.7265], ["O", 0.8839, 0.2327, 0.6793], ["O", 0.3114, 0.2404, 0.5564], ["O", 0.7145, 0.5223, 0.9641], ["Y", 0.7646, 0.6982, 0.9483], ["Y", 0.5404, 0.4422, 0.8455], ["O", 0.8874, 0.9861, 0.9033], ["Y", 0.2232, 0.3554, 0.5963], ["Y", 0.4405, 0.4444, 0.7568], ["Y", 0.341, 0.2434, 0.9306], ["O", 0.3062, 0.5131, 0.5667], ["O", 0.2834, 0.7888, 0.5945], ["Y", 0.2959, 0.4871, 0.883], ["O", 0.3905, 0.5464, 0.6632], ["O", 0.214, 0.1375, 0.9054], ["O", 0.7407, 0.9757, 0.8207], ["O", 0.8703, 0.3602, 0.4779], ["Y", 0.1374, 0.8438, 0.5646], ["O", 0.6839, 0.38, 0.8161], ["O", 0.9434, 0.725, 0.9593], ["O", 0.7507, 0.7016, 0.5142], ["O", 0.9824, 0.9916, 0.6911], ["Si", 0.6401, 0.6783, 0.7863], ["Y", 0.9148, 0.1312, 0.7292], ["O", 0.7824, 0.2461, 0.8956], ["Y", 0.8487, 0.711, 0.849], ["O", 0.9458, 0.5576, 0.8221], ["Y", 0.3952, 0.8957, 0.5494], ["Y", 0.1497, 0.3283, 0.7788], ["O", 0.4267, 0.8324, 0.8811], ["O", 0.0089, 0.136, 0.8651]]}, "structure_after_r2scan": {"lattice_angstrom": [[12.272, 0.0, 0.0], [0.0, 12.272, 0.0], [0.0, 0.0, 33.658]], "sites_fractional": [["Ga", 0.9858, 0.975, 0.4629], ["Ga", 0.2455, 0.3019, 0.4574], ["Ga", 0.9715, 0.477, 0.4508], ["Ga", 0.2723, 0.7946, 0.4584], ["Ga", 0.4779, 0.9929, 0.4581], ["Ga", 0.7636, 0.2859, 0.4533], ["Ga", 0.4611, 0.4716, 0.4506], ["Ga", 0.7858, 0.7818, 0.4641], ["Sb", 0.1185, 0.3856, 0.4037], ["Sb", 0.3641, 0.137, 0.4159], ["Sb", 0.1255, 0.8849, 0.4113], ["Sb", 0.3667, 0.6347, 0.4128], ["Sb", 0.6217, 0.3845, 0.4069], ["Sb", 0.8749, 0.1246, 0.4166], ["Sb", 0.6289, 0.8797, 0.4171], ["Sb", 0.8717, 0.6354, 0.4128], ["Ga", 0.9976, 0.2428, 0.3655], ["Ga", 0.2531, 0.0092, 0.3658], ["Ga", 0.0037, 0.7509, 0.3659], ["Ga", 0.2526, 0.5087, 0.3633], ["Ga", 0.4987, 0.247, 0.366], ["Ga", 0.7514, 0.0026, 0.3675], ["Ga", 0.5048, 0.7511, 0.3676], ["Ga", 0.7507, 0.5082, 0.3642], ["Sb", 0.125, 0.125, 0.319], ["Sb", 0.375, 0.375, 0.319], ["Sb", 0.125, 0.625, 0.319], ["Sb", 0.375, 0.875, 0.319], ["Sb", 0.625, 0.125, 0.319], ["Sb", 0.875, 0.375, 0.319], ["Sb", 0.625, 0.625, 0.319], ["Sb", 0.875, 0.875, 0.319], ["Ga", 0.0, 0.0, 0.2735], ["Ga", 0.25, 0.25, 0.2735], ["Ga", 0.0, 0.5, 0.2735], ["Ga", 0.25, 0.75, 0.2735], ["Ga", 0.5, 0.0, 0.2735], ["Ga", 0.75, 0.25, 0.2735], ["Ga", 0.5, 0.5, 0.2735], ["Ga", 0.75, 0.75, 0.2735], ["Sb", 0.125, 0.375, 0.2279], ["Sb", 0.375, 0.125, 0.2279], ["Sb", 0.125, 0.875, 0.2279], ["Sb", 0.375, 0.625, 0.2279], ["Sb", 0.625, 0.375, 0.2279], ["Sb", 0.875, 0.125, 0.2279], ["Sb", 0.625, 0.875, 0.2279], ["Sb", 0.875, 0.625, 0.2279], ["Ga", 0.0, 0.25, 0.1823], ["Ga", 0.25, 0.0, 0.1823], ["Ga", 0.0, 0.75, 0.1823], ["Ga", 0.25, 0.5, 0.1823], ["Ga", 0.5, 0.25, 0.1823], ["Ga", 0.75, 0.0, 0.1823], ["Ga", 0.5, 0.75, 0.1823], ["Ga", 0.75, 0.5, 0.1823], ["Sb", 0.125, 0.125, 0.1367], ["Sb", 0.375, 0.375, 0.1367], ["Sb", 0.125, 0.625, 0.1367], ["Sb", 0.375, 0.875, 0.1367], ["Sb", 0.625, 0.125, 0.1367], ["Sb", 0.875, 0.375, 0.1367], ["Sb", 0.625, 0.625, 0.1367], ["Sb", 0.875, 0.875, 0.1367], ["Ga", 0.0013, 0.999, 0.0884], ["Ga", 0.2505, 0.2464, 0.0852], ["Ga", 0.013, 0.4876, 0.0905], ["Ga", 0.2509, 0.749, 0.0917], ["Ga", 0.495, 0.0018, 0.0901], ["Ga", 0.7572, 0.2421, 0.0922], ["Ga", 0.5021, 0.4962, 0.0919], ["Ga", 0.7522, 0.7485, 0.0913], ["Sb", 0.1297, 0.3736, 0.0355], ["Sb", 0.3717, 0.1083, 0.0354], ["Sb", 0.1261, 0.8646, 0.0422], ["Sb", 0.3757, 0.6208, 0.0482], ["Sb", 0.6304, 0.3656, 0.048], ["Sb", 0.872, 0.1225, 0.041], ["Sb", 0.6258, 0.8782, 0.0469], ["Sb", 0.8796, 0.6127, 0.0491], ["Ga", 0.9709, 0.2638, 0.9924], ["Ga", 0.2747, 0.9316, 0.9896], ["Ga", 0.0248, 0.7063, 0.0025], ["Ga", 0.2468, 0.5313, 0.9923], ["Ga", 0.5361, 0.2213, 0.001], ["Ga", 0.7165, 0.0215, 0.9978], ["Ga", 0.497, 0.7537, 0.005], ["Ga", 0.7835, 0.4617, 0.0051], ["O", 0.4587, 0.8542, 0.7333], ["O", 0.1291, 0.6182, 0.9762], ["O", 0.8582, 0.3451, 0.5749], ["Y", 0.3846, 0.7222, 0.6993], ["O", 0.0389, 0.6969, 0.5643], ["Y", 0.006, 0.6033, 0.72], ["Si", 0.604, 0.11, 0.6746], ["Y", 0.1011, 0.8235, 0.8175], ["O", 0.9072, 0.4662, 0.6456], ["O", 0.137, 0.9491, 0.7695], ["Y", 0.0078, 0.6003, 0.6204], ["O", 0.8892, 0.1132, 0.5998], ["O", 0.189, 0.7552, 0.5011], ["Si", 0.6141, 0.1538, 0.5185], ["O", 0.8815, 0.8813, 0.4894], ["Y", 0.3627, 0.9652, 0.6652], ["O", 0.382, 0.8287, 0.9794], ["O", 0.6455, 0.2355, 0.4827], ["Y", 0.9853, 0.307, 0.626], ["Y", 0.4077, 0.1988, 0.8298], ["Y", 0.6354, 0.2565, 0.7701], ["O", 0.5418, 0.99, 0.6719], ["O", 0.0218, 0.1878, 0.9491], ["O", 0.7457, 0.6367, 0.8026], ["O", 0.249, 0.8438, 0.6968], ["Y", 0.4227, 0.1666, 0.5992], ["O", 0.2191, 0.9384, 0.9387], ["Si", 0.0179, 0.465, 0.838], ["Y", 0.6117, 0.207, 0.9081], ["Si", 0.8449, 0.959, 0.7876], ["O", 0.4793, 0.3287, 0.7945], ["Y", 0.7682, 0.6778, 0.682], ["Y", 0.0998, 0.0935, 0.808], ["O", 0.3232, 0.0598, 0.72], ["O", 0.5949, 0.1525, 0.8285], ["Y", 0.8784, 0.0175, 0.5464], ["O", 0.3602, 0.5327, 0.817], ["O", 0.5794, 0.383, 0.7182], ["Y", 0.9978, 0.361, 0.5299], ["O", 0.0882, 0.2517, 0.5738], ["O", 0.8007, 0.9588, 0.7427], ["O", 0.6645, 0.7271, 0.7364], ["Y", 0.3757, 0.717, 0.9262], ["O", 0.049, 0.508, 0.4966], ["O", 0.9166, 0.0745, 0.7921], ["O", 0.1495, 0.479, 0.832], ["O", 0.6312, 0.1204, 0.7218], ["Y", 0.755, 0.4866, 0.6028], ["Y", 0.5339, 0.4093, 0.6528], ["O", 0.4677, 0.5883, 0.8852], ["O", 0.677, 0.5395, 0.6599], ["O", 0.3869, 0.8821, 0.4794], ["O", 0.229, 0.216, 0.8149], ["O", 0.2971, 0.3424, 0.7291], ["Y", 0.0476, 0.6357, 0.9132], ["Y", 0.5352, 0.4993, 0.9438], ["O", 0.9183, 0.8561, 0.8021], ["O", 0.086, 0.7205, 0.7593], ["O", 0.838, 0.607, 0.8988], ["Y", 0.5772, 0.9737, 0.8418], ["Y", 0.1635, 0.5975, 0.5339], ["O", 0.0869, 0.1963, 0.7434], ["O", 0.4004, 0.0116, 0.8191], ["Y", 0.5978, 0.8794, 0.6158], ["O", 0.3272, 0.5848, 0.7351], ["O", 0.5297, 0.0548, 0.5059], ["O", 0.7557, 0.9167, 0.9596], ["O", 0.1359, 0.2706, 0.493], ["O", 0.2164, 0.3719, 0.9177], ["Y", 0.6005, 0.6375, 0.5302], ["Y", 0.7824, 0.3886, 0.6913], ["O", 0.7516, 0.8186, 0.8927], ["Y", 0.3171, 0.9855, 0.8829], ["O", 0.8751, 0.374, 0.9733], ["O", 0.8296, 0.6514, 0.6053], ["O", 0.5185, 0.5181, 0.4978], ["O", 0.4127, 0.3528, 0.6092], ["Y", 0.2371, 0.4793, 0.6885], ["O", 0.5888, 0.7942, 0.808], ["O", 0.6937, 0.3427, 0.6342], ["Y", 0.8646, 0.9644, 0.6395], ["O", 0.4132, 0.3408, 0.8746], ["O", 0.152, 0.9661, 0.8543], ["Y", 0.0813, 0.2777, 0.8986], ["Y", 0.4509, 0.3935, 0.5425], ["O", 0.5518, 0.6846, 0.9596], ["Y", 0.0748, 0.8639, 0.7139], ["O", 0.8029, 0.2986, 0.7494], ["Y", 0.8041, 0.4264, 0.9114], ["O", 0.4686, 0.9895, 0.5949], ["O", 0.0393, 0.023, 0.512], ["O", 0.6273, 0.409, 0.8987], ["O", 0.7278, 0.1094, 0.5378], ["Si", 0.7699, 0.9392, 0.9122], ["O", 0.9451, 0.7383, 0.6829], ["O", 0.3649, 0.3769, 0.4774], ["O", 0.531, 0.2021, 0.6531], ["O", 0.354, 0.5326, 0.9526], ["O", 0.2276, 0.652, 0.8954], ["Y", 0.8242, 0.4594, 0.7858], ["O", 0.1639, 0.3364, 0.6535], ["O", 0.2819, 0.7687, 0.8031], ["O", 0.9948, 0.4463, 0.8859], ["Y", 0.7374, 0.2058, 0.5969], ["Y", 0.1763, 0.143, 0.5353], ["O", 0.9731, 0.9012, 0.585], ["O", 0.4432, 0.1191, 0.8931], ["O", 0.6351, 0.1315, 0.9733], ["O", 0.5801, 0.5173, 0.5772], ["Y", 0.865, 0.7646, 0.5594], ["O", 0.7158, 0.8459, 0.6662], ["O", 0.2939, 0.116, 0.6411], ["O", 0.0172, 0.7471, 0.867], ["O", 0.2487, 0.9883, 0.5527], ["Y", 0.4006, 0.6517, 0.6013], ["O", 0.5427, 0.597, 0.7862], ["Y", 0.217, 0.6044, 0.784], ["O", 0.6818, 0.0287, 0.8948], ["Y", 0.8349, 0.12, 0.8562], ["O", 0.5185, 0.7598, 0.5651], ["Y", 0.0691, 0.0266, 0.9123], ["O", 0.0829, 0.4729, 0.5793], ["O", 0.4995, 0.3025, 0.9557], ["O", 0.7136, 0.0846, 0.6476], ["O", 0.5633, 0.228, 0.5555], ["O", 0.4499, 0.7877, 0.6446], ["O", 0.1212, 0.5953, 0.6685], ["O", 0.8402, 0.5362, 0.7262], ["O", 0.9843, 0.3593, 0.8115], ["O", 0.1244, 0.4883, 0.7441], ["Y", 0.3242, 0.934, 0.7649], ["Y", 0.2341, 0.1948, 0.6957], ["Y", 0.434, 0.7067, 0.8306], ["O", 0.7599, 0.8984, 0.5825], ["Y", 0.6346, 0.9059, 0.7216], ["O", 0.8951, 0.2498, 0.6756], ["O", 0.3172, 0.2462, 0.5526], ["O", 0.7163, 0.5262, 0.9611], ["Y", 0.765, 0.7031, 0.9457], ["Y", 0.5412, 0.4485, 0.8427], ["O", 0.8881, 0.9901, 0.9007], ["Y", 0.232, 0.3654, 0.5927], ["Y", 0.4446, 0.4547, 0.753], ["Y", 0.3422, 0.2506, 0.9257], ["O", 0.3142, 0.5144, 0.5608], ["O", 0.2806, 0.7644, 0.5763], ["Y", 0.2944, 0.4926, 0.8795], ["O", 0.3919, 0.5529, 0.6587], ["O", 0.2127, 0.1432, 0.9038], ["O", 0.7471, 0.9779, 0.8195], ["O", 0.8779, 0.3697, 0.4755], ["Y", 0.1298, 0.858, 0.5537], ["O", 0.6869, 0.392, 0.8131], ["O", 0.9425, 0.7274, 0.9572], ["O", 0.7537, 0.7037, 0.5105], ["O", 0.9808, 0.0026, 0.6883], ["Si", 0.6391, 0.6895, 0.7819], ["Y", 0.9166, 0.1444, 0.7253], ["O", 0.7832, 0.2507, 0.8935], ["Y", 0.8511, 0.7211, 0.8462], ["O", 0.9463, 0.5644, 0.8208], ["Y", 0.3941, 0.8925, 0.5475], ["Y", 0.1525, 0.3358, 0.7757], ["O", 0.4242, 0.8356, 0.8791], ["O", 0.0107, 0.1444, 0.8633]]}, "definitions": "The barrier for holes is the channel's valence edge less the insulator's, and that for electrons is the insulator's conduction edge less the channel's. By our own rule, the glass's valence edge passes over one filled level for every 20 anions, which in oxides usually puts it 0.2 to 0.7 eV under the highest, and with nitrogen can put it further. Its conduction edge passes over up to as many empty levels that are spread over fewer than ten atoms.", "run_times": ["r²SCAN and HSE06 on the channel's crystal in our DFT code (8 atoms): 64 s on 16 vCPUs (AMD EPYC).", "melt, quench and vibrations of the glass with PET-MAD, 6 runs (102 atoms): 940 to 2,115 s each on 4 vCPUs (AMD EPYC, Intel Xeon).", "r²SCAN relaxation of the glass in our DFT code, 6 runs (102 atoms): 167 to 469 s each on 16 vCPUs (AMD EPYC, Intel Xeon).", "levels of the glass in our DFT code, once with HSE06 and twice with dielectric-dependent PBE0, 6 runs (102 atoms): 212 to 444 s each on 16 vCPUs (AMD EPYC, Intel Xeon).", "melt and quench of the insulator on the channel with PET-MAD, 10 runs (253 atoms): 1,223 to 1,869 s each on 16 vCPUs (AMD EPYC).", "r²SCAN relaxation of the stack in our DFT code, 10 runs (253 atoms): 307 to 991 s each on 16 vCPUs (AMD EPYC, Intel Xeon)."]}